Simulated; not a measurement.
{"formula": "In2MoO6", "space_group": "P4_2/mnm", "property": "refractive index and optical absorption", "method": {"name": "r²SCAN by independent particles, moved to HSE06's gap, without excitons, local fields, phonons or spin–orbit coupling", "program": "dft", "known_error": "In our tests on 54 crystals with direct gaps over 1.2 eV, it missed the refractive index measured below the gap by 3% on average, while Abbe numbers were about a quarter too high, and absorption near the edge was often only half the measured."}, "notes": ["The onsets share the error of HSE06's gap. In our tests on 25 oxides of early transition metals to which it gave 2 to 4 eV, HSE06 missed the measured gap, mostly an edge of absorption, by 0.4 eV on average, and was usually too wide.", "The remaining notes are on the crystal's structure and ground state.", "The gap in r²SCAN is typically 20 to 30% too narrow, by our tests."], "structure": {"cell": {"a": 4.815, "c": 9.549}, "sites": [["In", "4e", 0, 0, 0.3354], ["Mo", "2a", 0, 0, 0], ["O", "4f", 0.2827, 0.2827, 0], ["O", "8j", 0.3118, 0.3118, 0.3505]], "relaxed_in": "r²SCAN", "starting_structure": "a calculated one from the Alexandria database"}, "values": {"refractive_index_at_long_wavelengths": 2.34, "electronic_permittivity": 5.47, "refractive_index_at_589_nm": 2.48, "refractive_index_at_589_nm_by_polarisation": {"across c": 2.45, "along c": 2.55}, "birefringence_at_long_wavelengths": 0.109, "birefringence_at_589_nm": 0.104, "abbe_number": null, "onset_of_direct_absorption_at_1_per_μm_eV": 3.01, "onset_above_band_gap_eV": 0.69, "onset_of_direct_absorption_at_10_per_μm_eV": 3.48, "direct_absorption_at_589_nm_per_μm": 0, "efficiency_of_an_ideal_solar_cell_0.5_μm_thick_by_direct_absorption_percent": 3.9}, "ground_state": {"method": "r²SCAN", "program": "dft", "energy_above_hull_meV_per_atom": 79, "magnetic_order": "none"}, "notes_on_the_results": {"notes": ["Every transition is moved up by 0.98 eV, which makes the least direct gap 2.32 eV, as in HSE06. That is also its band gap.", "The transition across r²SCAN's least direct gap, at Γ, is forbidden or nearly so: its Kane energy 2|p|²/m is under 0.01 eV. The first transition at that point whose mean Kane energy is 1 eV or more lies 2.01 eV higher.", "Direct absorption that is under 1 per μm, but can still matter in a thick piece, begins at the least direct gap of 2.32 eV.", "Some polarisation reaches 1 per μm at 2.98 eV, and at 3.33 eV all of them do, a spread of 0.34 eV. By axis, it is first reached at 2.98 eV across c and 3.33 eV along c.", "Up to 9 eV, the mean ε₂, smoothed, has peaks of 13 at 4.6 eV and 3.6 at 8.0 eV.", "The mean index rises by 0.1324 from 656 to 486 nm, for an Abbe number of 11.2, which doesn't count, since the crystal absorbs at or near those wavelengths.", "Sunlight (AM1.5G) offers 8.7 mA/cm² above the band gap of 2.32 eV, of which a film 500 nm thick on a mirror, with no reflection at its front, absorbs 2.1. With only the radiative loss of a perfect absorber with that gap, a film's efficiency would be 3.9%."]}, "run_times": {"this_property": ["HSE06 single point (18 atoms, 64 k-points): 20 s on 16 vCPUs (AMD EPYC).", "r²SCAN single point with independent-particle optics, 2 runs (18 atoms, 64 k-points): 10 s (1 k-point for the optics, 33 empty bands) and 2.6 min (60 empty bands) on 4 vCPUs (AMD EPYC).", "Together these used 16 vCPU-minutes."]}}